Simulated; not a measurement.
{"formula": "SrCu3O4", "space_group": "Pm-3n", "property": "Bader charges", "method": {"name": "r²SCAN+U (U = 3 eV on Cu), with Bader's analysis of the density", "program": "our DFT code", "known_error": "In our tests on over 100 crystals, our DFT code's and VASP's mean charges of an element differed by 0.01 e in the median, and by about 0.3 e at most, in perchlorates, where our DFT code's match a calculation with all the electrons."}, "notes": ["A Bader charge is not an oxidation state: in a salt it's usually smaller, and in an alloy it also counts how the atoms share the space.", "Our own script averages the atoms' charges, and gives any maximum of the density on a bond between two like atoms of a non-metal or metalloid to those atoms.", "The remaining notes are on the crystal's structure and ground state.", "In our tests on ten oxides and oxychlorides of divalent Cu, the gap in r²SCAN with a U missed measured ones by 0.4 eV on average, and was from 1.0 too narrow to 0.4 too wide.", "r²SCAN+U can choose the wrong magnetic order, or give one to a crystal that really has none."], "caution": "The crystal's structure or ground state is in some doubt; see the notes after the results.", "values": {"mean_charges_e": {"Sr": 1.57, "Cu": 1.03, "O": -1.17}, "mean_basin_volumes_Å3": {"Sr": 13.4, "Cu": 10.9, "O": 11.4}}, "structure": {"cell": {"a": 5.68}, "sites": [["Sr", "2a", 0, 0, 0], ["Cu", "6c", 0.25, 0, 0.5], ["O", "8e", 0.25, 0.25, 0.25]], "relaxed_in": "r²SCAN+U (U = 3 eV on Cu)", "starting_structure": "a calculated one from the Alexandria database"}, "ground_state": {"method": "r²SCAN+U", "program": "our DFT code", "energy_above_hull_meV_per_atom": 68, "magnetic_order": "antiferromagnetic"}, "notes_on_the_results": {"notes": ["The remaining notes are on the crystal's structure and ground state.", "Another structure of this formula, one built by analogy in space group Cmmm, lies 44 meV per atom below the crystal.", "In its magnetic order, a distortion shifts atoms by up to 0.02 Å, which is averaged out in the structure that is given."]}, "run_times": {"this_property": ["Our DFT code, r²SCAN+U single point with Bader charges (32 atoms, 128 k-points, spin-polarised): 41 s on 16 vCPUs (AMD EPYC)."]}}